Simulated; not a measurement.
{"formula": "GaRhO3", "space_group": "Cmc2_1", "property": "spin–orbit splittings at the band edges", "method": {"name": "r²SCAN with spin–orbit coupling", "program": "dft", "known_error": "In our tests on 11 semiconductors with no atom heavier than tellurium, r²SCAN's split-off energies were typically 5% under the measured ones (in Carrier and Wei, arXiv:cond-mat/0403409), while its gaps are usually too narrow, and its spin splittings have had only one test against measurement (Sakano et al., arXiv:1205.3005)."}, "notes": ["The bands, and so the gap, were made self-consistent with spin–orbit coupling, with no atom moved.", "Coordinates of k are in the reciprocal axes of the conventional cell.", "The remaining notes are on the crystal's structure and ground state.", "In our tests on compounds of Rh, Ir, Pd, Pt or Au with oxygen or a halogen, the gap in r²SCAN+rVV10 was typically 30 to 50% narrower than HSE06's, which may itself be too wide."], "structure": {"cell": {"a": 3.181, "b": 13.672, "c": 4.912}, "sites": [["Ga", "4a", 0, 0.0873, 0], ["Rh", "4a", 0, 0.329, 0.0544], ["O", "4a", 0, 0.1065, 0.3645], ["O", "4a", 0, 0.2139, 0.7937], ["O", "4a", 0, 0.4407, 0.3268]], "relaxed_in": "r²SCAN+rVV10", "starting_structure": "a calculated one from the Alexandria database"}, "values": {"r²SCAN_gap_without_the_coupling_eV": 1.72, "r²SCAN_gap_with_the_coupling_eV": 1.64, "valence_top_at": "near k = (0.44, 1, 0)", "conduction_bottom_at": "near k = (0.43, 1, 0)", "valence_spin_splitting_meV": 100, "conduction_spin_splitting_meV": 46}, "ground_state": {"method": "r²SCAN+rVV10", "program": "dft", "energy_above_hull_meV_per_atom": 97, "magnetic_order": "none"}, "notes_on_the_results": {"notes": ["Without the coupling, neither edge is a threefold level that lies clear of the other bands, so no split-off energy is given.", "Spins at the valence edge: the band's two branches lie 102 meV apart, with their spins along [0 1 0]. The edge is a valley away from the k-points at which time reversal makes them meet, so it has no linear coefficient. Of such points the band comes nearest to the edge at the zone-boundary point k = (0.5, 0.5, 0), 45 meV lower, near which its branches part by 2αk, with α of 0.44 eV Å roughly along [1 0 0] and next to nothing across it.", "Spins at the conduction edge: the band's two branches lie 46 meV apart, with their spins along [0 1 0]. The edge is a valley away from the k-points at which time reversal makes them meet, so it has no linear coefficient. Of such points the band comes nearest to the edge at the zone-boundary point k = (0.5, 0.5, 0.5), 84 meV higher, near which its branches part by 2αk, with α of 0.08 eV Å along [0 0 1] and next to nothing across it.", "The remaining notes are on the crystal's structure and ground state.", "The crystal lies 97 meV per atom above another structure of this formula, one from our own calculations in space group P6_3/mmc."]}, "run_times": {"this_property": ["r²SCAN single point, 2 runs (10 atoms): 9 s (135 k-points) and 12 s (360 k-points) on 4 vCPUs (AMD EPYC).", "r²SCAN single point with band energies, 3 runs (10 atoms, 135 k-points): from 7 s (bands at 33 k-points) to 12 s (bands at 99 k-points) on 4 vCPUs (AMD EPYC), summing to 29 s.", "r²SCAN+SOC single point with band energies (10 atoms, 135 k-points, with a search for the band edges over many further k-points): 15 s on 16 vCPUs (AMD EPYC).", "Together these used 7.3 vCPU-minutes."]}}